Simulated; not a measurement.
{"formula": "C9H11BO4", "space_group": "P-1", "property": "Bader charges", "method": {"name": "r²SCAN+rVV10, with Bader's analysis of the density", "program": "our DFT code", "known_error": "In our tests on over 100 crystals, our DFT code's and VASP's mean charges of an element differed by 0.01 e in the median, and by about 0.3 e at most, in perchlorates, where our DFT code's match a calculation with all the electrons."}, "notes": ["Sites are numbered by element in the order of the structure's list, and are given only where an element's atoms differ by 0.05 e or more.", "A Bader charge is not an oxidation state: in a salt it's usually smaller, and in an alloy it also counts how the atoms share the space.", "Our own script averages the atoms' charges, and gives any maximum of the density on a bond between two like atoms of a non-metal or metalloid to those atoms.", "The remaining notes are on the crystal's structure and ground state.", "In a crystal of molecules, the gap in r²SCAN+rVV10 was typically 35 to 45% narrower than by G₀W₀ in our tests."], "values": {"mean_charges_e": {"C": 0.19, "H": 0.11, "B": 2.29, "O": -1.28}, "charges_of_unlike_sites_e": {"C1": 0.54, "C2": -0.05, "C3": -0.02, "C4": -0.68, "C5": 0.46, "C6": 0.46, "C7": -0.02, "C8": 0.44, "C9": 0.54, "H1": 0.03, "H2": 0.06, "H3": 0.05, "H4": 0.64, "H5": 0.06, "H6": 0.05, "H7": 0.06, "H8": 0.04, "H9": 0.06, "H10": 0.07, "H11": 0.06, "O1": -1.16, "O2": -1.36, "O3": -1.45, "O4": -1.16}, "mean_basin_volumes_Å3": {"C": 9.4, "H": 5.8, "B": 2.2, "O": 15.5}}, "structure": {"cell": {"a": 5.415, "b": 8.449, "c": 10.132, "alpha": 111.26, "beta": 97.1, "gamma": 95.01}, "sites": [["C", "2i", 0.0488, 0.4747, 0.2922], ["C", "2i", 0.0795, 0.3643, 0.8471], ["C", "2i", 0.1328, 0.503, 0.8077], ["C", "2i", 0.1431, 0.7511, 0.2074], ["C", "2i", 0.2011, 0.7756, 0.7188], ["C", "2i", 0.2451, 0.3156, 0.9519], ["C", "2i", 0.2737, 0.5893, 0.3514], ["C", "2i", 0.3005, 0.167, 0.5217], ["C", "2i", 0.3206, 0.7275, 0.31], ["H", "2i", 0.1623, 0.0522, 0.4844], ["H", "2i", 0.1887, 0.8687, 0.6679], ["H", "2i", 0.2175, 0.8415, 0.8349], ["H", "2i", 0.2328, 0.0699, 0.0758], ["H", "2i", 0.2087, 0.2814, 0.5586], ["H", "2i", 0.3066, 0.5902, 0.8525], ["H", "2i", 0.288, 0.418, 0.0586], ["H", "2i", 0.3669, 0.7125, 0.6947], ["H", "2i", 0.4066, 0.5662, 0.429], ["H", "2i", 0.4205, 0.2789, 0.9143], ["H", "2i", 0.3972, 0.1656, 0.4332], ["B", "2i", 0.1263, 0.8775, 0.1299], ["O", "2i", 0.0238, 0.3447, 0.3391], ["O", "2i", 0.1058, 0.1689, 0.9622], ["O", "2i", 0.2932, 0.0099, 0.1375], ["O", "2i", 0.4697, 0.1559, 0.637]], "relaxed_in": "r²SCAN+rVV10", "starting_structure": "a measured one from the Crystallography Open Database"}, "ground_state": {"method": "r²SCAN+rVV10", "program": "our DFT code", "energy_above_hull_meV_per_atom": 231, "magnetic_order": "none"}, "notes_on_the_results": {"notes": ["The remaining notes are on the crystal's structure and ground state.", "Its volume ends 8% smaller than in the measured structure from which it began. The calculation leaves out thermal and zero-point expansion."]}, "run_times": {"this_property": ["Our DFT code, r²SCAN+rVV10 single point with Bader charges (50 atoms, 112 k-points): 52 s on 16 vCPUs (AMD EPYC)."]}}